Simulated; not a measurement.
{"formula": "HfS2", "space_group": "P-3m1", "property": "a dopant's or impurity's charge states, levels and formation energy", "of": {"defect": "interstitial F"}, "series": ["Guests between the atoms in HfS2 (P-3m1)", "F between the atoms in different crystals"], "results": {"r²SCAN+rVV10": {"method": {"name": "r²SCAN+rVV10 supercell at one k-point, searched from several starting structures in PBEsol, with more supplied afterwards, corrected for its size, and set against HSE06's band edges, with the energies of the states that are stable or nearly so from a larger supercell of 108 atoms at four k-points", "program": "VASP 6.6.1 for the supercells and the alignment of the band edges, and our DFT code for the host's permittivities, gap in HSE06 and competing phases, with our own scripts for the search, the relaxations and the size correction", "known_error": "As it's run here, against 10 measured levels of interstitials (all in Si or Ge), this method was 0.08 eV off on average, or 7% of the gap (18% at worst), where guessing mid-gap is 27% off. Any that it didn't find in the gap (2) count as at its edge. That passed our mark. The tests of the method as it's run here weren't blind: the calculation, and our rules for which values count, were refined after results on those cases had been seen, though nothing was fitted to them. Formation energies were checked only for 8 interstitial 3d metals in Si, and were 0.43 eV (16%) from measured ones on average, and mostly too low.", "formation_energies": "They are VASP's, all raised by 0.05 eV, which is our DFT code's difference from it on single points at a charge of −1, each with its own elements. That is because VASP's PAW files here are lighter."}, "values": {"host_band_gap_in_HSE06_eV": 1.85, "stable_charges": [3, 1, -1], "further_charges_may_be_stable": true, "transition_levels": [{"charges": "+3/+1", "above_valence_band_eV": 0.23, "below_conduction_band_eV": 1.62}, {"charges": "+1/-1", "above_valence_band_eV": 0.59, "below_conduction_band_eV": 1.26}], "formation_energy_with_fermi_level_at_valence_band_top_eV": {"+3": 1.0, "+2": 1.41, "+1": 1.47, "-1": 2.66}, "formation_energy_with_fermi_level_in_mid_gap_eV": 1.73, "growth_for_these_energies": {"favours_the_defect": "most", "chemical_potentials_from_elements_at_0_K_eV": {"F": -3.88}, "in_equilibrium_with": ["solid HfS₃ from the Materials Project", "solid HfF₄ (structure by analogy)"]}}, "bader_charges": {"method": "Bader's partition of r²SCAN+rVV10's density in our DFT code, on VASP's structures and spins, in units of e. They are usually much smaller than formal charges.", "by_the_cell's_charge": {"+3": {"guest": -0.82, "nearest_neighbours": [{"element": "Hf", "count": 3, "mean_charge": 2.33, "in_the_perfect_crystal": 2.25}]}, "+1": {"guest": -0.77, "nearest_neighbours": [{"element": "Hf", "count": 2, "mean_charge": 2.33, "in_the_perfect_crystal": 2.25}, {"element": "S", "count": 1, "mean_charge": -0.39, "in_the_perfect_crystal": -1.12}]}, "−1": {"guest": -0.78, "nearest_neighbours": [{"element": "Hf", "count": 2, "mean_charge": 2.3, "in_the_perfect_crystal": 2.25}]}}}, "second_code": {"method": "Our DFT code repeated the stable states in r²SCAN+rVV10 as single points on VASP's structures and spins, with its own PAW files and its own energies of the elements. It then searched each for a lower electronic state, with the spin free and the atoms held. The structures, the band edges, any change in a larger supercell and any hydrogen-like estimate are taken from the first calculation, so those aren't checked.", "levels_above_valence_band": {"(+3/+1)": {"VASP_eV": 0.23, "dft_eV": 0.23, "difference_as_percent_of_the_gap": -0.2}, "(+1/−1)": {"VASP_eV": 0.59, "dft_eV": 0.57, "difference_as_percent_of_the_gap": -1.5}}, "formation_energy_from_the_elements_in_mid_gap": {"VASP_eV": -2.2, "dft_eV": -2.15, "difference_as_percent": 2.2}, "search_by_charge": {"+3": "It found no state more than 0.05 eV lower.", "+1": "It found no state more than 0.05 eV lower.", "−1": "It found no state more than 0.05 eV lower."}}}, "HSE06": {"method": {"name": "HSE06 supercell at one k-point, with the atoms relaxed from where r²SCAN+rVV10 left them after a search in PBEsol, and from the structures that were supplied afterwards, and corrected for its size, with r²SCAN+rVV10's changes of energy in a larger supercell of 108 atoms at four k-points", "program": "Our DFT code, after the semilocal runs in VASP 6.6.1, with our own scripts for the search, the relaxations and the size correction", "known_error": "As it's run here, against 9 measured levels of interstitials (all in Si or Ge), this method was 0.13 eV off on average, or 12% of the gap (28% at worst), where guessing mid-gap is 26% off. Any that it didn't find in the gap (2) count as at its edge. That missed our pass mark, since it lacked over a fifth of the levels. It gave no value for 1 more. The tests of the method as it's run here weren't blind: the calculation, and our rules for which values count, were refined after results on those cases had been seen, though nothing was fitted to them."}, "values": {"host_band_gap_eV": 1.86, "stable_charges": [3, 1, -1], "further_charges_may_be_stable": true, "transition_levels": [{"charges": "+3/+1", "above_valence_band_eV": 0.26, "below_conduction_band_eV": 1.6}, {"charges": "+1/-1", "above_valence_band_eV": 0.65, "below_conduction_band_eV": 1.22}]}}, "DD-RSH-CAM": {"method": {"name": "DD-RSH-CAM supercell at one k-point, with the atoms relaxed from where r²SCAN+rVV10 left them after a search in PBEsol, and from the structures that were supplied afterwards, and corrected for its size, with r²SCAN+rVV10's changes of energy in a larger supercell of 108 atoms at four k-points", "program": "Our DFT code, after the semilocal runs in VASP 6.6.1, with our own scripts for the search, the relaxations and the size correction", "known_error": "As it's run here, against 9 measured levels of interstitials (all in Si or Ge), this method was 0.23 eV off on average, or 20% of the gap (54% at worst), and mostly too high, where guessing mid-gap is 26% off. Any that it didn't find in the gap (2) count as at its edge. That missed our pass mark, since it lacked over a fifth of the levels. It gave no value for 1 more. The tests of the method as it's run here weren't blind: the calculation, and our rules for which values count, were refined after results on those cases had been seen, though nothing was fitted to them."}, "values": {"host_band_gap_eV": 2.07, "stable_charges": [3, 1, -1], "further_charges_may_be_stable": true, "transition_levels": [{"charges": "+3/+1", "above_valence_band_eV": 0.38, "below_conduction_band_eV": 1.69}, {"charges": "+1/-1", "above_valence_band_eV": 0.77, "below_conduction_band_eV": 1.3}]}}}, "agreement": "The functionals r²SCAN+rVV10, HSE06 and DD-RSH-CAM agree that this defect can turn positive (a donor level) or negative (an acceptor level), and that it is stable at a charge of +3, +1 and −1. A level counts here however deep it is, and needn't dope the crystal. Further charges may be stable in each. Of the levels that can be compared, (+3/+1) differs most: r²SCAN+rVV10, HSE06 and DD-RSH-CAM put it 12%, 14% and 18% of the way up their gaps, and differ by 6% of the gap. These results aren't independent: they share the structures that were supplied, the hybrids otherwise start from r²SCAN+rVV10's structures and spins, or from each other's, and try no other charge, and r²SCAN+rVV10 takes HSE06's band edges.", "formation_energy_from_the_elements_in_mid_gap": {"about": "The guest comes from its element at 0 K, and any atom that it replaces returns to its own, so no compound limits their chemical potentials. The Fermi level is in the middle of HSE06's gap, and each method has its own lowest charge there. The elements have r²SCAN's structures and magnetic orders in each method, but for weak moments and moves worth under 0.05 eV, and any change that r²SCAN found in a larger supercell is added in each. Unless it's noted otherwise, the r²SCAN and rev-vdW-DF2 values are VASP's, shifted by our DFT code's difference from it on single points in r²SCAN. The HSE06 value comes from the same code and supercells as its levels, with no dispersion forces. The rev-vdW-DF2 value comes from single points in VASP on r²SCAN's structures and spins, at each charge within 0.5 eV of the lowest in r²SCAN. HSE06's and rev-vdW-DF2's formation energies haven't been checked against measurements.", "r²SCAN+rVV10": {"program": "VASP, shifted towards our DFT code", "charge": -1, "energy_eV": -2.15}, "HSE06": {"program": "our DFT code", "charge": -1, "energy_eV": -1.81, "by_charge_with_fermi_level_at_valence_band_top_eV": {"+3": -2.69, "+1": -2.17, "−1": -0.88}}, "rev-vdW-DF2": {"program": "VASP, shifted towards our DFT code", "charge": -1, "energy_eV": -2.14}, "agreement": {"on_the_sign": "they agree", "spread_eV": 0.34, "spread_as_percent_of_the_mean_size": 17}}, "explaining_quantities": {"about": "These are for the first supercell, and the charges that came out stable, except those whose energy is only an estimate. Each functional relaxes from the last one's structure, and stops once it's predicted to gain under 8 meV more (16 in r²SCAN, after its first step), so distances may be a few hundredths of an Å off its own minimum, or still the last one's. One k-point can split bonds that should be equal, by as much as 6% for a soft centre in a narrow gap, and so a splitting of that size doesn't show a real distortion. A guest's move off its site may be false too. Orbitals are Kohn–Sham ones at the supercell's one k-point, which misses the band edges, and count from that functional's own valence-band top with no correction for the cell's charge, so they aren't transition levels. The nearest atoms needn't all be bonded.", "host_band_edges_on_r²SCAN+rVV10's_structure_with_the_mean_potentials_aligned": {"r²SCAN+rVV10": {"valence_band_top_eV": 0.0, "conduction_band_bottom_eV": 1.35}, "HSE06": {"valence_band_top_eV": -0.3, "conduction_band_bottom_eV": 1.56}}, "host_static_permittivity_in_r²SCAN_principal_values": [5.4, 35.5, 35.5], "r²SCAN+rVV10": {"moments_and_shares": "within VASP's atomic spheres", "by_charge": {"+3": {"nearest_atoms_Å": {"Hf": [2.23, 2.25, 2.49], "S": [3.03]}, "largest_move_of_a_host_atom_Å": 2.4, "the_cell's_moment_μB": 0, "highest_filled_orbital": {"eV": -0.26, "percent_on_the_guest": 0}, "lowest_empty_orbital": {"eV": 1.03, "percent_on_the_guest": 0}}, "+1": {"nearest_atoms_Å": {"Hf": [2.08, 2.12], "S": [2.49, 2.89]}, "largest_move_of_a_host_atom_Å": 1.66, "the_cell's_moment_μB": 0, "highest_filled_orbital": {"eV": -0.33, "percent_on_the_guest": 0}, "lowest_empty_orbital": {"eV": 1.35, "percent_on_the_guest": 2}}, "-1": {"nearest_atoms_Å": {"Hf": [2.16, 2.16], "S": [2.76, 2.76]}, "largest_move_of_a_host_atom_Å": 0.78, "the_cell's_moment_μB": 0, "highest_filled_orbital": {"eV": -0.22, "percent_on_the_guest": 0}, "lowest_empty_orbital": {"eV": 1.66, "percent_on_the_guest": 0}}}}, "HSE06": {"moments_and_shares": "Hirshfeld's and Voronoi's, in our DFT code", "by_charge": {"+3": {"nearest_atoms_Å": {"Hf": [2.24, 2.26, 2.5], "S": [3.03]}, "largest_move_of_a_host_atom_Å": 2.4, "the_cell's_moment_μB": 0, "highest_filled_orbital": {"eV": -0.26, "percent_on_the_guest": 0}, "lowest_empty_orbital": {"eV": 1.68, "percent_on_the_guest": 0}}, "+1": {"nearest_atoms_Å": {"Hf": [2.09, 2.15], "S": [2.45, 2.92]}, "largest_move_of_a_host_atom_Å": 1.61, "the_cell's_moment_μB": 0, "highest_filled_orbital": {"eV": -0.34, "percent_on_the_guest": 0}, "lowest_empty_orbital": {"eV": 1.89, "percent_on_the_guest": 2}}, "-1": {"nearest_atoms_Å": {"Hf": [2.16, 2.17], "S": [2.77, 2.77]}, "largest_move_of_a_host_atom_Å": 0.78, "the_cell's_moment_μB": 0, "highest_filled_orbital": {"eV": -0.23, "percent_on_the_guest": 0}, "lowest_empty_orbital": {"eV": 2.21, "percent_on_the_guest": 0}}}}, "DD-RSH-CAM": {"moments_and_shares": "Hirshfeld's and Voronoi's, in our DFT code", "by_charge": {"+3": {"nearest_atoms_Å": {"Hf": [2.22, 2.24, 2.48], "S": [3.02]}, "largest_move_of_a_host_atom_Å": 2.39, "the_cell's_moment_μB": 0, "highest_filled_orbital": {"eV": -0.26, "percent_on_the_guest": 0}, "lowest_empty_orbital": {"eV": 1.91, "percent_on_the_guest": 0}}, "+1": {"nearest_atoms_Å": {"Hf": [2.07, 2.12], "S": [2.47, 2.89]}, "largest_move_of_a_host_atom_Å": 1.63, "the_cell's_moment_μB": 0, "highest_filled_orbital": {"eV": -0.35, "percent_on_the_guest": 0}, "lowest_empty_orbital": {"eV": 2.1, "percent_on_the_guest": 2}}, "-1": {"nearest_atoms_Å": {"Hf": [2.15, 2.16], "S": [2.77, 2.77]}, "largest_move_of_a_host_atom_Å": 0.79, "the_cell's_moment_μB": 0, "highest_filled_orbital": {"eV": -0.24, "percent_on_the_guest": 0}, "lowest_empty_orbital": {"eV": 2.42, "percent_on_the_guest": 0}}}}}, "structure": {"host": {"relaxed_in": "r²SCAN+rVV10", "relaxed_by": "our DFT code", "cell": {"a": 3.63, "c": 5.88}, "sites": [["Hf", "1a", 0, 0, 0], ["S", "2d", "1/3", "2/3", 0.2446]], "starting_structure": "a calculated one from the Materials Project"}, "defect_in_r²SCAN+rVV10": {"supercell_vectors_Å": [[10.891, 0.0, 0.0], [5.446, 9.432, 0.0], [0.0, 0.0, 11.76]], "the_16_nearest_atoms_from_the_guest_by_charge_Å": {"+3": [["Hf", 1.76, -1.08, 0.83], ["Hf", -0.06, 2.08, 0.85], ["Hf", -2.0, -1.14, 0.96], ["S", 1.77, 1.03, 2.23], ["S", -1.32, -0.79, -2.65], ["S", -0.07, -2.15, 2.22], ["S", -1.91, 1.03, 2.22], ["S", 3.48, -0.05, -0.71], ["S", 1.69, 3.05, -0.7], ["S", 1.7, -3.11, -0.7], ["S", -1.84, 3.03, -0.69], ["S", -1.88, -3.1, -0.67], ["S", -3.63, -0.07, -0.67], ["Hf", 3.56, 2.05, 0.73], ["S", 0.04, -2.05, -3.65], ["S", -1.76, 1.05, -3.65]], "+1": [["Hf", 1.13, 1.26, -1.21], ["Hf", -0.91, -1.7, -0.89], ["S", -2.4, 0.18, 0.64], ["S", 0.95, -0.87, -2.59], ["S", 2.95, 0.2, 0.23], ["S", 1.02, -2.9, 0.3], ["Hf", -2.75, 1.41, -1.47], ["S", 0.98, 3.28, 0.25], ["S", -0.76, 2.23, -2.6], ["Hf", 2.79, -1.89, -1.25], ["S", 1.01, -1.04, 3.33], ["S", -2.58, -0.85, -2.6], ["S", -0.79, 2.1, 3.31], ["S", -2.75, -2.99, 0.28], ["S", -2.69, 3.36, 0.16], ["S", -2.61, -1.07, 3.42]], "-1": [["Hf", 0.0, 0.0, -2.16], ["Hf", 0.0, 0.0, 2.16], ["S", -2.06, -1.19, -1.39], ["S", 2.06, 1.19, 1.4], ["S", 2.07, -1.19, -1.39], ["S", -2.07, 1.19, 1.4], ["S", 0.0, 2.39, -1.39], ["S", 0.0, -2.39, 1.4], ["S", -3.65, 2.11, -1.53], ["S", 0.0, -4.22, -1.53], ["S", -0.01, 4.22, 1.54], ["S", 3.65, -2.12, 1.54], ["S", 3.66, 2.11, -1.53], ["S", -3.66, -2.12, 1.53], ["S", -1.64, 0.95, -4.11], ["S", 0.0, -1.89, -4.11]]}}}, "notes": {"on all the methods": ["Charges from +3 to −1 were calculated, in a supercell of 54 atoms whose images lie 10.9 Å apart. There, at one mean-value k-point, away from Γ, VASP relaxed 39 defect structures with PBEsol, and then, with r²SCAN+rVV10, the best at each charge that the defect held. A relaxation stops, often at its first step in the second functional, once it is predicted to gain under 4 meV more in the first or 8 meV in the second (16 after its first step), and that gain is counted. One that runs out of steps may have up to 50 meV left. The size correction (after Kumagai and Oba) uses a static permittivity of 5 to 36 by axis. Of the structures in PBEsol, 24 began from random places, at charges of +1 and −1. Where PBEsol left other forms near the best there, the lowest few were relaxed in r²SCAN+rVV10 too. Last, three in PBEsol began from the best structure of a nearby charge. That stage found no clearly lower state that is counted. Since the first supercell's size can decide between close structures, one more of them, at a charge of +1, was relaxed in r²SCAN+rVV10 in a larger one too. No clearly lower state came of that. After all that, two more structures were supplied, since other runs of ours suggested a lower state or a further stable charge. At +3 and +2 there were two that we had reached by relaxations, at this charge or others, from a structure that our searches by DFT had found for another guest in this crystal. Each was relaxed in r²SCAN+rVV10 in the first supercell and, if it was sound there, in the larger one, which decides. At +3 and +2 it gave the only state that the defect holds by itself in r²SCAN+rVV10. This study's search in PBEsol hadn't reached +3 and +2. Each form that we had reached so was also tried in PBEsol at any nearby charge where it seemed promising, and only the best were supplied.", "But for what was supplied, only its likeliest places and some random ones were calculated, so a lower one may have been missed.", "A guest that takes a host atom's site, and leaves that atom between the others, can count as this defect too, but the search often misses such forms. The values aren't compared with those of the two as separate defects, which may cost less.", "At a charge of +3 it has pushed one S so far that it may have taken that atom's site, and left that atom as the interstitial. The two may then cost less apart.", "At a charge of +3 the larger supercell changed the energy by far more than is usual, so the two cells may have relaxed to different structures, and the energies and levels there are less sure.", "Only the nearest neighbours are listed, so longer bonds may be left out.", "Every value leaves out spin–orbit coupling, which in r²SCAN+rVV10 hardly changes the host's gap.", "The host was relaxed with its symmetry kept. On a coarser k-mesh that both codes took, VASP's gap with the supercell's PAW files differs from our DFT code's in HSE06 by −0.019 eV (−1.0%), and in DD-RSH-CAM by −0.070 eV (−3.4%). The conduction-band bottom is set by our DFT code's gap, so depths below it from VASP's cells would change by as much against VASP's own.", "DD-RSH-CAM's share of exact exchange comes from the electronic permittivity in r²SCAN, and wasn't made self-consistent. Fitted to the screening in the random-phase approximation on r²SCAN's bands, its inverse range is 1.31 Å⁻¹.", "The search can still miss a lower structure. In 91 settled defects of a random sample, twelve further random starting structures at each charge that they held lowered the least energy at some Fermi level by over 0.1 eV in 11, in r²SCAN's first supercell. The median of those falls was 0.4 eV (17% of the gap), and the largest 1.9 eV. Counting unstable charges too, 27 of 424 states fell by over 0.1 eV. This record's values include no such further random structures.", "To scale any error here, 0.1 eV is 5.4% of this crystal's gap in HSE06. The tests and other runs of ours that the methods' notes cite mostly used earlier builds of the programs."], "on r²SCAN+rVV10": ["Aligned by the mean electrostatic potential, HSE06's valence-band top lies 0.30 eV below r²SCAN+rVV10's, and its conduction-band bottom 0.20 eV above r²SCAN+rVV10's, whose gap is 1.35 eV with the supercell's settings. Unless it is said below, a deep level stays put while those edges move, so its depth changes by that edge's shift.", "With r²SCAN+rVV10, VASP also relaxed the states that are stable or nearly so in a larger supercell, of 108 atoms whose images lie 13.9 Å apart, and corrected them likewise. That changed their energies by +0.91 eV at +3, +0.27 eV at +2, +0.06 eV at +1 and +0.11 eV at −1. In that cell they and the perfect crystal were last relaxed with four k-points in place of one, which by itself changed their energies by up to 0.01 eV. One more state was run in that cell, but at a charge of 0, a carrier that was held in the first cell didn't stay localised there by our test, which can be too strict, so its energy is less sure. The results include those changes, while the structures are the first cell's. Any other charge takes the change of the nearest one that was repeated. Counting from the valence-band top, the first cell alone gave (+3/−1) at 0.61 eV. A still larger cell might move (+3/+1) and the formation energy by up to as much again, either way.", "The level (+3/+1) takes more than one electron at once (negative U), and there the charge +2 lies 0.17 eV higher. The level (+1/−1) takes more than one electron at once (negative U), and there the charge 0 lies 0.56 eV higher by a hydrogen-like estimate.", "At a charge of −1, it has 2 Hf at 2.16 Å, and 2 Hf atoms have moved 0.8 Å towards it. At a charge of +1, it has 2 Hf at 2.08 to 2.12 Å and 1 S at 2.49 Å, and one S atom has moved 1.7 Å away from it, and two S have formed a bond of 2.06 Å. At a charge of +3, it has 3 Hf at 2.23 to 2.49 Å, and one S atom has moved 2.4 Å away from it, and two S have formed a bond of 2.10 Å.", "From its element at 0 K, whatever else that would form, it costs 3.88 eV less.", "That near the valence-band top, and at so high a charge, (+3/+1) may not lie in the gap at all, given the error of the correction for the cell's size. The study stops at a charge of +3, though the defect may have more electrons to lose. So a level may be missing, and the formation energy too high where the Fermi level is low.", "F₂ is taken as no richer than at 1000 K and 1 bar, and all else is at 0 K.", "The level (+3/+1) lies inside r²SCAN's own valence band, and would leave the gap if it moved with that edge to HSE06's.", "The chemical potentials rest on energies at 0 K in r²SCAN+rVV10, by our DFT code, of the elements, the host and any competing phases, each relaxed within its symmetry and searched for lower magnetic states in small cells. Those phases were picked from lists of known and predicted crystals by earlier calculations and learned potentials' estimates, so one may have been missed. Unmeasured cells that seem to be only the host with a little of the guest weren't counted."], "on HSE06": ["Our DFT code then relaxed the perfect cell and five of the defect's structures in HSE06, on the same lattice but without dispersion forces. The perfect cell's atoms moved by up to 0.01 Å, which gained 0.01 eV, and the defect's structures were given the same moves beforehand. The valence-band top and the gap of 1.86 eV are HSE06's by our DFT code for the crystal's own cell, whose atoms were relaxed likewise, but on a k-mesh and with its symmetry kept. That widened the gap by 0.01 eV.", "At each structure's end our DFT code searched for a lower electronic state, with the net spin free. The atoms were held in that search, so it can miss a state that is lower only once they have moved. For the states that count it found none more than 0.03 eV lower.", "Last, this hybrid relaxed the defect straight from each supplied structure. At +3 and +2 that gave the state that counts, whose gain on relaxing is from there.", "With r²SCAN+rVV10, VASP also relaxed the states that are stable or nearly so in a larger supercell, of 108 atoms whose images lie 13.9 Å apart, and corrected them likewise. That changed their energies by +0.91 eV at +3, +0.27 eV at +2, +0.06 eV at +1 and +0.11 eV at −1. In that cell they and the perfect crystal were last relaxed with four k-points in place of one, which by itself changed their energies by up to 0.01 eV. One more state was run in that cell, but at a charge of 0, a carrier that was held in the first cell didn't stay localised there by our test, which can be too strict, so its energy is less sure. HSE06 wasn't run in that cell, and its energies at those charges are given the same changes. A still larger cell might move a level by up to as much again, either way. Any other charge takes the change of the nearest one that was repeated.", "As the Fermi level rises through the gap, the defect's charge goes from +3 to +1, then −1. (+3/+1) lies 0.26 eV above the valence-band top and 1.60 eV below the conduction-band bottom. It takes more than one electron at once (negative U), and there the charge +2 lies 0.27 eV higher. (+1/−1) lies 0.65 eV above the valence-band top and 1.22 eV below the conduction-band bottom. It takes more than one electron at once (negative U), and there the charge 0 lies 0.62 eV higher by a hydrogen-like estimate.", "Counting from the valence-band top, the study from r²SCAN+rVV10's energies, in HSE06's gap of 1.85 eV on r²SCAN's structure, has (+3/+1) at 0.23 eV; (+1/−1) at 0.59 eV.", "At a charge of −1, it has 2 Hf at 2.16 Å, and 2 Hf atoms have moved 0.8 Å towards it. At a charge of +1, it has 2 Hf at 2.09 to 2.15 Å and 1 S at 2.45 Å, and one S atom has moved 1.6 Å away from it, and two S have formed a bond of 2.06 Å. At a charge of +3, it has 3 Hf at 2.24 to 2.50 Å, and one S atom has moved 2.4 Å away from it, and two S have formed a bond of 2.09 Å.", "The defect's own relaxation in HSE06 gained 0.03 eV at +3, 0.01 eV at +2, 0.04 eV at +1, 0.02 eV at 0 and 0.02 eV at −1.", "That near the valence-band top, and at so high a charge, (+3/+1) may not lie in the gap at all, given the error of the correction for the cell's size. The study stops at a charge of +3, though the defect may have more electrons to lose. So a level may be missing where the Fermi level is low."], "on DD-RSH-CAM": ["Our DFT code then relaxed the perfect cell and five of the defect's structures in DD-RSH-CAM, on the same lattice but without dispersion forces. The perfect cell's atoms moved by up to 0.01 Å, which gained 0.02 eV, and the defect's structures were given the same moves beforehand. The valence-band top and the gap of 2.07 eV are DD-RSH-CAM's by our DFT code for the crystal's own cell, whose atoms were relaxed likewise, but on a k-mesh and with its symmetry kept. That hardly changed the gap. DD-RSH-CAM's share of exact exchange falls from 100% at short range to 13% at long range, which is the inverse of the crystal's electronic permittivity, and is half way between at 0.4 Å. Where a band edge is made of d levels whose shell isn't full, DD-RSH-CAM's gap can be far too wide: by 1 to 3 eV in the monoxides from MnO to NiO (Liu et al., 2020, J. Phys.: Condens. Matter 32, 015502). In our tests it is 0.7 eV too wide in TiO₂, whose shell is empty, and in LiCoO₂, whose cobalt has no moment, it is 6.5 eV where HSE06 gives 4.2.", "At each structure's end our DFT code searched for a lower electronic state, with the net spin free. The atoms were held in that search, so it can miss a state that is lower only once they have moved. For the states that count it found none more than 0.03 eV lower.", "Last, this hybrid relaxed the defect straight from each supplied structure. At +3 and +2 that gave the state that counts, whose gain on relaxing is from there.", "With r²SCAN+rVV10, VASP also relaxed the states that are stable or nearly so in a larger supercell, of 108 atoms whose images lie 13.9 Å apart, and corrected them likewise. That changed their energies by +0.91 eV at +3, +0.27 eV at +2, +0.06 eV at +1 and +0.11 eV at −1. In that cell they and the perfect crystal were last relaxed with four k-points in place of one, which by itself changed their energies by up to 0.01 eV. One more state was run in that cell, but at a charge of 0, a carrier that was held in the first cell didn't stay localised there by our test, which can be too strict, so its energy is less sure. DD-RSH-CAM wasn't run in that cell, and its energies at those charges are given the same changes. A still larger cell might move a level by up to as much again, either way. Any other charge takes the change of the nearest one that was repeated.", "As the Fermi level rises through the gap, the defect's charge goes from +3 to +1, then −1. (+3/+1) lies 0.38 eV above the valence-band top and 1.69 eV below the conduction-band bottom. It takes more than one electron at once (negative U), and there the charge +2 lies 0.26 eV higher. (+1/−1) lies 0.77 eV above the valence-band top and 1.30 eV below the conduction-band bottom. It takes more than one electron at once (negative U), and there the charge 0 lies 0.74 eV higher by a hydrogen-like estimate.", "Counting from the valence-band top, the study from r²SCAN+rVV10's energies, in HSE06's gap of 1.9 eV, has (+3/+1) at 0.23 eV; (+1/−1) at 0.59 eV. That puts (+3/+1) 1.62 eV and (+1/−1) 1.26 eV below HSE06's conduction-band bottom.", "At a charge of −1, it has 2 Hf at 2.15 Å, and 2 Hf atoms have moved 0.8 Å towards it. At a charge of +1, it has 2 Hf at 2.07 to 2.12 Å and 1 S at 2.47 Å, and one S atom has moved 1.6 Å away from it, and two S have formed a bond of 2.05 Å. At a charge of +3, it has 3 Hf at 2.22 to 2.48 Å, and one S atom has moved 2.4 Å away from it, and two S have formed a bond of 2.09 Å.", "The defect's own relaxation in DD-RSH-CAM gained 0.02 eV at +3, 0.01 eV at +2, 0.03 eV at +1, 0.02 eV at 0 and 0.01 eV at −1.", "The study stops at a charge of +3, though the defect may have more electrons to lose. So a level may be missing where the Fermi level is low."]}, "run_times": ["HSE06 single point, with a search for lower states, in our DFT code (54 atoms): 1,807 s on 8 vCPUs (Intel Xeon).", "HSE06 relaxation, with a search for lower states, in our DFT code, 4 runs (54 to 55 atoms): 684 to 2,385 s each on 8 vCPUs (AMD EPYC, Intel Xeon).", "HSE06 band edges of the host in our DFT code, 2 runs (3 atoms): 13 to 27 s each on 16 vCPUs (AMD EPYC, Intel Xeon).", "HSE06 relaxation of the host's own cell in our DFT code (3 atoms): 13 s on 8 vCPUs (Intel Xeon).", "DD-RSH-CAM single point, with a search for lower states, in our DFT code (54 atoms): 2,015 s on 8 vCPUs (Intel Xeon).", "DD-RSH-CAM relaxation, with a search for lower states, in our DFT code, 4 runs (54 to 55 atoms): 1,159 to 3,566 s each on 8 vCPUs (AMD EPYC, Intel Xeon).", "DD-RSH-CAM band edges of the host in our DFT code, 2 runs (3 atoms): 23 to 42 s each on 16 vCPUs (AMD EPYC, Intel Xeon).", "DD-RSH-CAM relaxation of the host's own cell in our DFT code (3 atoms): 11 s on 8 vCPUs (AMD EPYC).", "HSE06 relaxation, with a search for lower states, in our DFT code, 2 runs (55 atoms): 22 to 42 s each on one H100.", "DD-RSH-CAM relaxation, with a search for lower states, in our DFT code, 2 runs (55 atoms): 34 to 40 s each on one H100.", "HSE06 single point of a reference in our DFT code (2 atoms): 5 s on 8 vCPUs (AMD EPYC).", "r²SCAN+rVV10 single point, with a search for lower states, in our DFT code, 4 runs (54 to 55 atoms): 66 to 176 s each on 8 vCPUs (AMD EPYC, AMD EPYC 9755, Intel Xeon).", "r²SCAN+rVV10 single point of a reference in our DFT code (2 atoms): 4 s on 8 vCPUs (AMD EPYC)."]}